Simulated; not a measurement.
{"formula": "Y2ZrRu3", "space_group": "Cmmm", "property": "optical response and colour of a metal", "method": {"name": "r²SCAN", "program": "dft", "known_error": "In our tests on 21 metals, its reflectance near 633 nm missed the measured one by 4 percentage points in the median, but by 19 to 28 in copper, TiN and AuAl₂, and in an earlier test by 38 in VN."}, "notes": ["The spectrum is that of independent particles, without local fields or spin–orbit coupling. The free electrons' damping isn't calculated, but taken as 0.1 eV. The transitions between bands are smeared by 0.1 eV, and their lifetimes, which would smooth peaks and dips, are left out.", "A reflectance is a flat surface's at normal incidence, and the colour is that of its mirror reflection in daylight. They and ε are means over polarisations. The film is free-standing and has that mean ε, and the sunlight is AM1.5G. The sphere is far smaller than the wavelength, and a value for a range is a mean over photon energy. The dip is the lowest clear local minimum from 390 to 750 nm, and its place is only rough.", "The lowest plasmon is taken as the first energy at which ε₁ rises through zero with an ε₂ under 2, or under 5 if that zero is sharp. The strongest peak of energy loss can lie far higher. Over 8 eV ε₁ often grazes zero, so the plasmon can be many eV wide, and another zero could have counted. Its energy hasn't been tested against measurement."], "structure": {"cell": {"a": 4.72, "b": 14.158, "c": 6.726}, "sites": [["Y", "2a", 0, 0, 0], ["Y", "2d", 0, 0, 0.5], ["Y", "4i", 0, 0.3336, 0], ["Zr", "4j", 0, 0.3323, 0.5], ["Ru", "4l", 0, 0.5, 0.2613], ["Ru", "8n", 0, 0.171, 0.2661]], "relaxed_in": "r²SCAN", "starting_structure": "a calculated one from the Alexandria database"}, "values": {"unscreened_plasma_energy_of_free_electrons_eV": 6.1, "polarisation_of_plasmon_and_onset": "none, as they are those of the mean ε", "lowest_plasmon_eV": 11.65, "interband_onset_eV": null, "reflectance_percent": {"450 nm": 38, "550 nm": 45, "633 nm": 51, "650 nm": 51}, "permittivity_at_633_nm": {"ε1": -0.23, "ε2": 16}, "dip_in_reflectance": {"wavelength_nm": 450, "reflectance_percent": 38}, "interband_ε2": {"0.5 eV": 29, "0.75 eV": 14, "1 eV": 7.2, "1.25 eV": 11, "1.5 eV": 16, "2 eV": 15, "3 eV": 13, "5 eV": 11}, "plasmonic_quality_−ε1/ε2_at_633_nm": 0.01, "colour_CIELAB": {"L*": 73, "a*": 3, "b*": 8, "C*": 9}, "sunlight_absorbed_by_an_opaque_piece_percent": 44, "daylight_through_a_10_nm_film_percent": 32, "width_of_hyperbolic_range_eV": 0.0, "absorption_of_a_small_sphere_in_water_um2_per_um3": {"400 to 700 nm": 15, "700 to 1350 nm": 7.7}, "mean_interband_ε2_from_800_to_2500_nm": 14}, "ground_state": {"method": "r²SCAN", "program": "dft", "energy_above_hull_meV_per_atom": 19, "magnetic_order": "none"}, "notes_on_the_results": {"notes": ["The mean ε₁ first rises through zero at 1.42 eV, but with an ε₂ of 16 that is too damped to count as a plasmon. The lowest zero that is sharp, or has little loss, is the plasmon at 11.65 eV.", "Up to 8 eV, the mean ε₂ of the transitions between bands has local peaks of 18 at 1.7 eV and 21 at 4.0 eV. It is already over 1 at 0.3 eV, the lowest energy that is looked at, so no onset is given. A clear window, in which it stays under 1 just above the plasmon, is looked for only where the plasmon lies under 5 eV.", "At 633 nm, by axis, ε is −0.06 + 16i along a, 0.24 + 17i along b and −0.86 + 16i along c.", "Between 0.5 and 5 eV, a small sphere of it in water absorbs with its most prominent peak at 2.40 eV, where its cross-section for each volume is 17 μm² per μm³ and ε is 2.1 + 11i for the polarisation that absorbs most. By 5 eV that cross-section has risen further, to 48. The sphere's plasmon needs ε₁ near −3.5 and a small ε₂.", "From 1.63 eV to 2.22 eV, ε₁ is negative for one polarisation and positive for another, and that is the widest of several such stretches. But to count as hyperbolic it has to be larger in size than ε₂ in both, and no such range is 0.05 eV wide. Within that stretch it comes nearest at 1.78 eV, where ε is 0.26 + 18i along a, 1.0 + 18i along b and −0.97 + 18i along c."]}, "run_times": {"this_property": ["r²SCAN single point with independent-particle optics (12 atoms, 270 k-points, 135-point k-mesh for the optics, 210 bands, k·p interpolation between the k-points): 4.4 min on 4 vCPUs (Intel Xeon)."]}}